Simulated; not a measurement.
{"formula": "Ti5In4", "space_group": "I4/mmm", "property": "orbital make-up of the electronic states", "method": {"name": "r²SCAN, with Löwdin's projections of the states", "program": "our DFT code", "known_error": "In our tests on 61 crystals, our DFT code and VASP agreed within 0.05 eV on a centre and 1 point on a share nine times in ten, but another choice of orbitals often changes a share by 10 to 60% of itself, and typically moves a centre by 0.1 eV, or by 0.3 for an early metal's d and 0.7 for a metal's p."}, "notes": ["Our DFT code projects the states on free atoms' orbitals, made orthogonal by Löwdin's method, and our own script averages over energy, so counts and shares are approximate.", "A shell's centre is the mean energy of the middle 80% of its filled states, over all its element's atoms, and its marks are the means around their 10% and 90% points. Its count includes its share of the bonds, so a formally empty shell has one too.", "Energies are from the Fermi level, and states are counted down to −17 eV. A shell may have gaps between its marks, so its centre is a mean and needn't be a level. Weight in a distant band can pull a mark far out, and the centre too.", "Densities of states are of both spins, and are converged to about 5%, except beside narrow peaks and in dips. Those at the Fermi level are averaged over about 0.1 eV, so beside a steep edge they take in its tail.", "The rest of the states lies in shells that aren't named, such as most elements' outer s, or in no orbital, as between the atoms. Most metals' empty p shells aren't projected on, so their neighbours' counts and shares take in part of that weight.", "These states are calculated without spin–orbit coupling, which would split In 5p."], "caution": "The crystal's structure or ground state is in some doubt; see the notes after the results.", "structure": {"cell": {"a": 10.171, "c": 3.318}, "sites": [["Ti", "2a", 0, 0, 0], ["Ti", "8i", 0.3422, 0, 0], ["In", "8h", 0.333, 0.333, 0]], "relaxed_in": "r²SCAN", "starting_structure": "a calculated one from the Alexandria database"}, "values": {"filled_shells": {"Ti 3d": {"electrons_per_atom": 2.9, "centre_eV": -1.22, "lower_mark_eV": -3.3, "upper_mark_eV": -0.4}, "In 5s": {"electrons_per_atom": 1.1, "centre_eV": -6.02, "lower_mark_eV": -8.9, "upper_mark_eV": -2.1}, "In 5p": {"electrons_per_atom": 2.4, "centre_eV": -3.2, "lower_mark_eV": -7.2, "upper_mark_eV": -0.8}}, "states_at_the_fermi_level_per_eV_per_atom": 0.55, "mean_states_per_eV_per_atom_in_ranges_from_the_fermi_level": {"−1.5 to 0 eV": 1.01, "−0.3 to 0 eV": 0.5, "0 to 0.3 eV": 0.83, "0 to 1.5 eV": 1.0}, "shares_at_the_fermi_level_percent": {"Ti 3d": 81, "In 5p": 13, "In 5s": 2, "the rest": 5}, "states_at_the_fermi_level_per_eV_per_atom_of_its_element": {"Ti 3d": 0.79, "In 5s": 0.019, "In 5p": 0.16}}, "ground_state": {"method": "r²SCAN", "program": "our DFT code", "energy_above_hull_meV_per_atom": 76, "magnetic_order": "antiferromagnetic"}, "notes_on_the_results": {"notes": ["Within 1.5 eV of the Fermi level the density of states, per eV and atom and averaged over about 0.1 eV, is highest (1.37) at −0.95 eV. It stays above half of that from −1.78 to −0.38 eV, which reaches beyond those 1.5 eV. Within 1.5 eV of the Fermi level it is lowest (0.51) at −0.10 eV.", "The remaining notes are on the crystal's structure and ground state.", "DFT often gives a metal weak moments that the real one lacks, so this one's may not be real.", "In its magnetic order, a distortion strains the crystal by up to 0.7% and shifts atoms by up to 0.04 Å, which is averaged out in the structure that is given."]}, "run_times": {"this_property": ["Our DFT code, r²SCAN single point with density of states (18 atoms, 150 k-points, 891-point k-mesh for the density of states, spin-polarised): 2.1 min on 16 vCPUs (AMD EPYC)."]}}